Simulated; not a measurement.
{"formula": "Al2S3", "space_group": "R-3c", "property": "large polarons", "method": {"name": "r²SCAN, by Fröhlich's model and Feynman's solution of it, from the band masses, the Born charges and the vibrations at Γ", "program": "dft", "known_error": "In our tests on six simple semiconductors and halides, the electrons' coupling lay within 20% of the value that follows from measurements in five (listed by Devreese, arXiv:cond-mat/0004497) and was half of it in CuCl (whose measured phonon we took from memory), and holes, edges of d or f bands and compounds of Pb, Bi or Po weren't tested."}, "notes": ["Masses are in electron masses, at the polar phonons' energy from each band edge, and α is the Fröhlich coupling. The model leaves out short-range forces, which can trap a carrier whatever its α.", "Here k is in the reciprocal vectors of the cell that is given.", "The remaining notes are on the crystal's structure and ground state.", "A real form can lie above another if it is made at high pressure or temperature. DFT can also misrank two forms, as r²SCAN puts rutile above anatase, and hcp Co above bcc.", "The gap in r²SCAN is typically 20 to 30% too narrow, by our tests."], "caution": "The crystal's structure or ground state is in some doubt; see the notes after the results.", "structure": {"cell": {"a": 6.04, "c": 16.372}, "sites": [["Al", "12c", 0, 0, 0.1514], ["S", "18e", 0.3066, 0, 0.25]], "relaxed_in": "r²SCAN", "starting_structure": "a calculated one from the Materials Project"}, "values": {"electron_frohlich_coupling": 0.931, "electron_polaron_binding_meV": 53, "electron_polaron_mass_m_e": 0.58, "hole_frohlich_coupling": 1.25, "hole_polaron_binding_meV": 71, "hole_polaron_mass_m_e": 1.1, "mean_longitudinal_polar_phonon_meV": 56}, "ground_state": {"method": "r²SCAN", "program": "dft", "energy_above_hull_meV_per_atom": 38, "magnetic_order": "none"}, "notes_on_the_results": {"notes": ["ε∞ is 6.44 and ε₀ is 14.4, and 1/ε∞ − 1/ε₀, as a mean over directions, is 0.0854. The longitudinal polar modes that screen most lie at about 58 meV.", "Electrons, at a point near k = (0, 0, 1.07): the conductivity mass is 0.49, and α uses ⟨√m⟩² = 0.49. Summed over the polar modes, α is 0.93, and with a mean phonon of 56 meV the length √(ħ/2mω) is 11.8 Å. The polaron is bound by 52.6 meV, and its mass is 0.58.", "Holes, at a point near k = (0.11, 0.11, 0): the conductivity mass is 0.89, and α uses ⟨√m⟩² = 0.86. Summed over the polar modes, α is 1.25, and with a mean phonon of 56 meV the length √(ħ/2mω) is 8.9 Å. The polaron is bound by 70.5 meV, and its mass is 1.1. With the band's anisotropy, the coupling adds to the polaron's mass, to first order, as α = 1.37 would in a round band. By direction and band, the masses run from about 0.44 to 1.4 or more, so one mass stands for them only roughly.", "Each band within 0.12 eV of an edge is calculated out to 0.4 Å⁻¹ from it, and interpolated smoothly between the calculated directions. The conductivity mass is from the carriers' mean squared speed in those bands, by Boltzmann's weights. Their kT is set to two fifths of the phonons' energy, so that a parabolic band's current would be carried at that energy.", "For the coupling and the range of masses, a band is taken as a parabola in each direction, which understates α and the polaron's mass where it flattens further out. Where it doesn't reach the phonons' energy, the parabola is fitted where it comes nearest to that, and is rough. In the coupling, a split-off band counts by its Boltzmann factor at 300 K, or is left out if it's over 0.04 eV away and flat in some direction. A polaron's mass is the conductivity mass times the factor that Feynman's whole solution gives for the ellipsoid that best fits its band.", "The remaining notes are on the crystal's structure and ground state.", "The crystal lies 38 meV per atom above another structure of this formula, one from the Materials Project in space group I4_1/amd."]}, "run_times": {"this_property": ["r²SCAN DFPT Γ-point phonons, permittivity and Born charges with their ground state (10 atoms, 4×4×4 k-mesh, further k-points of its own for the field's response): 15 s on 16 vCPUs (AMD EPYC).", "r²SCAN single point with band energies, 3 runs (10 atoms, 4×4×4 k-mesh): from 5 s (bands at 1 k-point) to 9 s (bands at 71 k-points) on 4 vCPUs (AMD EPYC), summing to 19 s.", "r²SCAN single point with band energies (10 atoms, 4×4×4 k-mesh, bands at 197 k-points): 6 s on 16 vCPUs (AMD EPYC).", "Together these used 6.9 vCPU-minutes."]}}